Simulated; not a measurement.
{"formula": "TiRhPtSn", "space_group": "I-4m2", "property": "Bader charges", "method": {"name": "r²SCAN, with Bader's analysis of the density", "program": "our DFT code", "known_error": "In our tests on over 100 crystals, our DFT code's and VASP's mean charges of an element differed by 0.01 e in the median, and by about 0.3 e at most, in perchlorates, where our DFT code's match a calculation with all the electrons."}, "notes": ["A Bader charge is not an oxidation state: in a salt it's usually smaller, and in an alloy it also counts how the atoms share the space.", "Our own script averages the atoms' charges, and gives any maximum of the density on a bond between two like atoms of a non-metal or metalloid to those atoms.", "Electrons between the atoms, as in an electride, count as an atom's unless the density has a maximum there.", "The values leave out spin–orbit coupling."], "caution": "The crystal's structure or ground state is in some doubt; see the notes after the results.", "values": {"mean_charges_e": {"Ti": 1.46, "Rh": -0.73, "Pt": -1.18, "Sn": 0.44}, "mean_basin_volumes_Å3": {"Ti": 9.8, "Rh": 17.7, "Pt": 20.3, "Sn": 16.3}}, "structure": {"cell": {"a": 4.095, "c": 7.644}, "sites": [["Ti", "2a", 0, 0, 0], ["Rh", "2c", 0, 0.5, 0.25], ["Pt", "2d", 0, 0.5, 0.75], ["Sn", "2b", 0, 0, 0.5]], "relaxed_in": "r²SCAN", "starting_structure": "a calculated one from the Alexandria database"}, "ground_state": {"method": "r²SCAN", "program": "our DFT code", "energy_above_hull_meV_per_atom": 108, "magnetic_order": "ferromagnetic"}, "notes_on_the_results": {"notes": ["The remaining notes are on the crystal's structure and ground state.", "DFT often gives a metal weak moments that the real one lacks, so this one's may not be real."]}, "run_times": {"this_property": ["Our DFT code, r²SCAN single point with Bader charges (4 atoms, 3,456 k-points, spin-polarised): 1.8 min on 4 vCPUs (AMD EPYC)."]}}